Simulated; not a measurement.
{"formula": "La3Ni4Ge4", "space_group": "Immm", "property": "relaxed structure and formation energy", "method": {"name": "r²SCAN", "program": "dft", "known_error": "On alloys and other crystals with few anions or none in our tests, it missed measured formation enthalpies by 0.05 eV per atom and volumes by 1.5% on average. Its competing phases and elements may have used one too. Put on one zero, their energies agreed within 0.13 meV per atom in nine of ten, but about one magnetic run in fifty ended in another state."}, "notes": ["A learned potential took the relaxation's first steps, and DFT finished it. No distortion of lower symmetry was looked for, except any that an order of spins or orbitals brings, so the crystal may be unstable against one.", "The hull is built from a list of measured and predicted phases of these elements, in the same method. Most of those were relaxed by a learned potential and then loosely by DFT, which in a few left the potential's cell as it was.", "In our tests the cohesive energies of 22 transition metals missed by 0.4 eV per atom on average, and a compound carries its elements' errors in proportion.", "The states at the Fermi level are averaged over about 0.1 eV.", "A label such as La1 counts that element's sites, in the structure's order.", "The formation energy is relative to double hcp La, ferromagnetic fcc Ni and diamond Ge.", "Our list of phases has no other structure of this formula, so none was compared."], "structure": {"cell": {"a": 4.232, "b": 4.197, "c": 23.947}, "sites": [["La", "2a", 0, 0, 0], ["La", "4j", 0.5, 0, 0.3489], ["Ni", "4i", 0, 0, 0.2483], ["Ni", "4j", 0.5, 0, 0.0998], ["Ge", "4i", 0, 0, 0.4461], ["Ge", "4j", 0.5, 0, 0.2005]], "relaxed_in": "r²SCAN", "before_relaxation": {"source": "a calculated one from the Open Quantum Materials Database", "space_group": "Immm", "cell": {"a": 4.209, "b": 4.236, "c": 24.152}, "sites": [["La", "2a", 0, 0, 0], ["La", "4j", 0.5, 0, 0.3492], ["Ni", "4i", 0, 0, 0.2489], ["Ni", "4j", 0.5, 0, 0.0993], ["Ge", "4i", 0, 0, 0.4466], ["Ge", "4j", 0.5, 0, 0.1998]]}}, "values": {"formation_energy_eV_per_atom": -0.739, "energy_above_hull_meV_per_atom": 0, "cohesive_energy_eV_per_atom": 4.91, "band_gap_eV": 0.0, "states_at_fermi_level_per_eV_per_atom": 0.76, "unenhanced_sommerfeld_coefficient_mJ_per_K2_per_mol_of_atoms": 1.79, "density_g_per_cm3": 7.35, "volume_Å3_per_atom": 19.33, "magnetic_order": "none", "dimensions_of_bonding": 3, "is_polar": false, "nearest_neighbours_Å": {"Ni–Ge": 2.37, "La–Ni": 3.13}, "neighbours": {"La1": "4 Ni at 3.19 Å and 8 Ge at 3.25 Å", "La2": "8 Ni (2 at 3.13, 2 at 3.21 and 4 at 3.22 Å) and 6 Ge (2 at 3.15 and 4 at 3.21 Å) [1 more Ge at 3.55 Å]", "Ni1": "4 Ge (2 at 2.41 and 2 at 2.43 Å), 4 Ni at 2.98 Å and 4 La (2 at 3.13 and 2 at 3.21 Å)", "Ni2": "3 Ge (2 at 2.37 and 1 at 2.41 Å) and 6 La (2 at 3.19 and 4 at 3.22 Å)", "Ge1": "2 Ni at 2.37 Å, 1 Ge at 2.58 Å and 6 La (2 at 3.15 and 4 at 3.25 Å)", "Ge2": "5 Ni (3 at 2.41 and 2 at 2.43 Å) and 4 La at 3.21 Å [1 more La at 3.55 Å]"}, "lowest_mixture_of_other_formulas": [{"formula": "LaNiGe", "space_group": "I4_1md", "share_of_atoms": 0.545, "formation_energy_eV_per_atom": -0.765, "structure_is_by_analogy": true}, {"formula": "LaNi2Ge2", "space_group": "I4/mmm", "share_of_atoms": 0.455, "formation_energy_eV_per_atom": -0.701, "structure_is_from": "the Materials Project"}], "energy_above_that_mixture_meV_per_atom": -3}, "notes_on_the_results": {"notes": ["The relaxed crystal is itself among the listed phases, one built by analogy with a form of Pr₃Ni₄Ge₄.", "No lower state came from starting with parallel or opposed spins."]}, "run_times": {"relaxation_and_ground_state": ["r²SCAN single point, 9 runs (11 atoms): from 13 s (144 k-points, light settings) to 40 s (144 k-points, spin-polarised, light settings) on 4 vCPUs (AMD EPYC), summing to 3.6 min.", "r²SCAN single point, 3 runs: from 13 s (11 atoms, 480 k-points) to 22 s (22 atoms, 100 k-points, spin-polarised, light settings) on 16 vCPUs (AMD EPYC), summing to 56 s.", "r²SCAN relaxation (11 atoms, 200 k-points, 5 steps): 16 s on 16 vCPUs (AMD EPYC).", "r²SCAN single point with band energies (11 atoms, 200 k-points, bands at 186 k-points): 15 s on 16 vCPUs (AMD EPYC).", "Together these used 38 vCPU-minutes."]}}